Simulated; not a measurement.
{"series": "3 layers of BN, stacked as Ab Bc Ca", "what_changes": "the density of added electrons", "about": "These values are gathered from the members' own records, and the series may have further members that aren't given here. A pair of members is compared in the methods that have both. The methods disagree on it if two put it in opposite orders, each by more than any stated margin, and it's otherwise too close to tell if one is within that margin. Signs are counted likewise. A percentage is null where the mean size is within the margin. Agreement between methods doesn't show that they're right.", "quantities": [{"quantity": "the potential's step in the stack, in mV", "methods_and_checks": ["Plane-wave PAW DFT in VASP, for free-standing layers with static nuclei, each in its method's own structure. Each layer's type of structure is assumed, and it may never have been made in that form. A stacking's letters are its planes' sites from the bottom, with capitals for the anions and a space between layers. A step is the electrostatic potential in the vacuum above less that below. With carriers, r²SCAN+rVV10's steps are 38% off those measured in bilayers over one gate, and mostly too high. The atoms are held."], "members": [{"member": "−3×10¹³ electrons/cm²", "r²SCAN+rVV10": 17.5, "rev-vdW-DF2": 22.7, "rev-vdW-DF2 with spin–orbit coupling": 22.7, "LDA": 28.7}, {"member": "−1×10¹³ electrons/cm²", "r²SCAN+rVV10": 84.0, "rev-vdW-DF2": 109.6, "rev-vdW-DF2 with spin–orbit coupling": 109.6, "LDA": 136.2}, {"member": "−0.3×10¹³ electrons/cm²", "r²SCAN+rVV10": 180.2, "rev-vdW-DF2": 216.3, "rev-vdW-DF2 with spin–orbit coupling": 216.3, "LDA": 243.5}, {"member": "0×10¹³ electrons/cm²", "r²SCAN+rVV10": 237.6, "rev-vdW-DF2": 273.9, "rev-vdW-DF2 with spin–orbit coupling": 273.9, "LDA": 299.0}], "agreement": {"margin": 0.5, "all methods": {"on_each_member's_sign": {"agree": 4, "disagree": 0}, "on_each_pair's_order": {"agree": 6, "disagree": 0}}, "rev-vdW-DF2 against r²SCAN+rVV10": {"on_each_member's_sign": {"agree": 4, "disagree": 0}, "on_each_pair's_order": {"agree": 6, "disagree": 0}, "mean_difference": 25.8, "mean_absolute_difference_as_percent_of_the_mean_size": 19.9, "mean_absolute_difference_in_changes_between_members_as_percent_of_their_mean_size": 13.7}, "rev-vdW-DF2 with spin–orbit coupling against r²SCAN+rVV10": {"on_each_member's_sign": {"agree": 4, "disagree": 0}, "on_each_pair's_order": {"agree": 6, "disagree": 0}, "mean_difference": 25.8, "mean_absolute_difference_as_percent_of_the_mean_size": 19.9, "mean_absolute_difference_in_changes_between_members_as_percent_of_their_mean_size": 13.7}, "LDA against r²SCAN+rVV10": {"on_each_member's_sign": {"agree": 4, "disagree": 0}, "on_each_pair's_order": {"agree": 6, "disagree": 0}, "mean_difference": 47.0, "mean_absolute_difference_as_percent_of_the_mean_size": 36.2, "mean_absolute_difference_in_changes_between_members_as_percent_of_their_mean_size": 21.9}}}]}